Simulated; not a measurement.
{"film": "ScSi", "face": "ScSi(010)", "precursor": "ScBr3", "co_reactants": ["SiH3CH3"], "about": "A calculated cycle of thermal atomic layer deposition (ALD), in growth on one face of the film itself, so it says nothing of nucleation on another material. Its values are calculated, and use a measurement only where they say so. The precursor and the process may never have been tried, and volatility wasn't calculated. * marks an adsorbed species, (g) a gas and (s) a solid. Formulas show which atoms are joined, and no multiple bonds.", "caveat": "In rev-vdW-DF2's tests of this slab with Cl, CO and an adatom, a finer k-mesh than the energies' moved an energy of adsorption by up to 0.01 eV (0.6%), a wider cell (where the site was the same) by 0.007 eV (0.3%), and more held layers by 0.02 eV (1.1%), where the percentages are of those energies' mean size. Its low work function can bring the program's warning of density in the vacuum, but 7.5 Å more vacuum moved the energies of HN(CH₃)₂, CH₃ and Br by at most 0.001 eV (0.1% of their binding).", "series": ["Thermal ALD on ScSi(010) with SiH3CH3, in which the metal's precursor changes", "Thermal ALD on ScSi(010) from ScBr3, in which the co-reactant changes", "Thermal ALD from ScBr3 and SiH3CH3, in which the film or its face changes"], "conditions": "ScBr3 at 10 Pa for 2 s, then SiH3CH3 at 100 Pa for 10 s, each followed by 5 s in vacuum. Single ScBr3 units are in equilibrium with larger molecules, which are taken to land as such units with no barrier.", "method": {"slab": "The slab was cut from the crystal at rev-vdW-DF2's lattice (a = 3.975, b = 9.870, c = 3.658 Å), and is 7.6 Å thick, with its lowest 50% of atoms held and Sc and Si outermost. In rev-vdW-DF2 it had the lowest surface energy of 26 endings of 9 low-index faces that aren't polar, each in its smallest cell, at chemical potentials midway between those of the film's equilibria with its two neighbouring solids.", "dft": "Plane-wave PAW DFT in our DFT code. Each adsorbed fragment and each step was calculated alone on a slab about 11 to 14 Å wide. Learned potentials proposed poses and paths, and rev-vdW-DF2 gave the structures and the adsorbates' harmonic vibrations. r²SCAN+rVV10, optB88-vdW and RPBE are single points on those. optB88-vdW is close kin to rev-vdW-DF2, so their agreement shows little. RPBE has no dispersion, and can leave a molecule unbound on those structures, which acts as a false barrier to its landing, so its kinetics means little for bulky precursors.", "network": "The steps were listed by rule: the loss of each ligand, the scissions of small fragments, chosen transfers of H and of ligands, and the ways to volatile products. A step outside that list may be faster. A metal complex or silane that any of our cycles doses is taken only in the pose in which it lands, even where a step makes it on the face. Some have a form that is lower by 0.2 to about 2 eV, so such a step can be far too slow. No step here joins C* to C2*, which can matter. ", "rates": "Harmonic transition-state theory, on the adsorbates' own modes less a saddle's lowest, with those under 50 cm⁻¹ raised to that, and ideal gases with their full entropy. There's no tunnelling, and equivalent paths count once. Diffusion and a molecule's landing in its adsorbed state are assumed to have no barrier. An atom joins or leaves a solid, with no barrier, as a bare adatom. On a flat face a lone one usually lies well above the solid, so the last ligand may leave more easily at a real step or island. A metal atom can also do so with one of the face's O, as at a kink, and in a further run with one halogen. Either can give etching, which may or may not be real. Where DFT's layers of a compound film's own elements, or of Al or Zn, gather into islands, atoms also pass straight between those and the solids, which can speed etching as well as growth, though a step's values are a lone adatom's. Other atoms first have to leave theirs.", "simulation": "Our own mean-field rate equations, with 15 sites a nm² and nothing fitted to measurements, ran from the clean face for up to 100 cycles. Residues can go on building up for thousands, so even a growth that isn't marked as still changing may later fall, or stop. By-products never return, one with a metal, Si or B but no C or H leaves no faster than its vapour pressure in that functional allows (where it isn't also a reactant, and the calculated solids and 100 Pa of O2 can make it up; RPBE's is often many powers of ten above the others', and can give false etching), and the face keeps its structure. In a cycle, residues stay on top and block the face, and a solid that their chemical potentials favour is only noted. The precursor was also run by itself, on the steps that all its cycles on this face share, and once more with its metal's carbides, nitrides, oxides and phosphides free to grow and one atomic layer of the film within reach. Any carbon of its own can also become graphite, with no barrier, in a third such run, and in no other. In those three its own O, and its N except on a nitride, are crowded as its other fragments are. No other solid has a surface of its own, so the model can miss the growth of an oxide that ends a real window. The cycles ended sooner only where they repeated exactly, or were very slow to integrate. Any others are marked as still changing if their deposit varied by over 5% plus 0.005 atoms a nm² in the last 30, unless they swing. A swing's mean can depend on the time steps. The metal and each calculated compound of the film's two elements can grow, with no barrier to nucleation or to mixing, though a bare metal atom reaches a compound only through its pure solid, and one atomic layer of the earlier film can react in each cycle, or in the whole of a reactant's run by itself. Many windows rest on that depth. Si or B that nothing takes up stays adsorbed, so its dose limits itself by assumption. Bare foreign adatoms that are under 1e-20 a site name no solid, unless the face also holds islands of them, or bare carbon chains.", "crowding": "A fragment's binding weakens as in DFT's layers of it, or of one with the same two or more atoms other than H, and steeply beyond the densest, which a small cell can make too sharp for a large ligand. Any other, and NH3, is raised by the layer's spreading pressure times its van der Waals footprint, and if it's volatile by at most its binding. Any attraction in DFT's layers is left out, unless single atoms gather into islands. A gas with a calculated vapour pressure counts as volatile above 1e-4 Pa, a sharp switch that can itself start or stop the growth. Only this cycle's own layers lend their curves, so another cycle on this face may crowd the same fragment differently. A molecule that may lie on top of the layer takes almost no room, so one that evaporates slowly can pile up past a layer. A metal complex's saddle is raised as its reactants are, and any other by the mean of its two sides. There are no hydrogen bonds between unlike species, so NH3 and H2O are hindered too much. In 5678 of our rev-vdW-DF2 calculations of a fragment or a saddle in a layer of another, made after this rule was chosen, the mean rise was 0.52 eV, and 0.80 eV by this rule, whose mean error was 0.50 eV (77% of the rises' mean size). 40% of those layers were of O, CO, Cl or F, and 75% on pure metals. A full layer can jam, since a step's products need their whole size in it, which can give a false lack of growth. Growth can be very sensitive to those sizes: making one residue 7% smaller cut one cycle's a hundredfold, and giving fragments that differ only in H their own sizes, in place of one, moved some onsets by over 200 K, in several functionals alike. The model also assumes that H crowds only H, that bare metal atoms crowd only each other, that a co-reactant's own O, N, halogen, Si, B, Al or Zn species crowd only each other (but for O beside a halide or oxide precursor), and that all the rest crowd each other. In DFT's layers those groups do crowd each other. The assumption stands in for a real layer's defects and for reactions on top of it, so the groups' amounts can add up to more than a real face holds. One further run has a single group."}, "checks_against_measurements": ["This model missed our pass mark against published processes (70% of each outcome right, and temperatures within 50 K, better than guessing their median and 75% in order). So did an earlier version, whose cases guided its changes. It ran at its own doses, on flat faces, and is fitted to no case, but wasn't built blind to any. Growth counted, self-limited or not, at any temperature that the paper tried, unless one foreign solid stayed favoured. The figures are rev-vdW-DF2's. Its new cases are too few for a pass. Of 6 processes that grew the metal, it grew it in 3, but all of those are just old cases with one more dose. In 6 that grew an oxide or a nitride, it grew no metal, but nothing else either. For 7 precursors, its temperatures of decomposition were a mean 219 K from the published ones (42% of the absolute temperature; +162 K with its sign), or 120 K (23%; +40 K) if their carbon can become graphite, against 85 K for guessing their median. Many of the published ones are only upper bounds, and one is disputed. On the old cases, which are no test of the changes, it grew the metal in 19 of the 24 that did (RPBE in 4, and rev-vdW-DF2 in 2 if every adsorbate crowds every other), and wrongly in 3 of the 11 that didn't. It was off by 78 K (16%; +58 K) in 18 lowest reported temperatures of growth, against 47 K for guessing, and by 267 K (50%; +255 K) in 8 of decomposition, or 126 K (24%; +37 K) with graphite, against 86 K. Temperatures outside 50 to 650 °C count as those ends, and without graphite 9 of the 15 precursors didn't decompose below 650 °C. Most of the processes that grew the metal burn the ligands of Ru, Rh or Ir, and none confirms the model's growth from a chloride, or of a silicide or an aluminide.", "The model also missed our pass mark on published processes for Co, Cu, Ni, Pt, W and four nitrides, with no silicide or aluminide among them. They were listed beforehand, but the model was then changed after runs on closely related cycles, and a few weren't calculated. In rev-vdW-DF2 it grew the metal in 13 of 15 that did (7 if every adsorbate crowds every other, and 4 in RPBE), though two of those were only a Cu precursor's own decomposition. The count stayed at 13 until more of nitrogen's steps were added, which made it 14, but that came after these results had been seen, so the gain is no test. It grew the metal in just 2 of 12 more that had been set aside as poorer tests. It grew a conducting nitride in 2 of 10 that did, and only from 450 °C. Of 28 that gave an oxide, another nitride or nothing, it wrongly grew the conductor in 11 (4 with that crowding), and nothing in 14. With O₂ or O₃ as the only co-reactant, all 12 processes of Co, Cu, Ni and W really gave oxides, but it gave the metal in 7. It was off by a mean 122 K (23% of the absolute temperature; +89 K with its sign) in 11 lowest reported temperatures of growth, most of all on the nitrides, against 79 K for guessing their median. In 11 temperatures of decomposition, many only bounds and none on Cu or Ni, it was off by 264 K (51%; +264 K), or 135 K (26%; +84 K) with graphite, against 66 K. Those figures count as 650 °C the 2 that didn't grow below that, and the 7 that didn't decompose (1 with graphite).", "Against the tabulated enthalpies of 26 whole reactions of 12 precursors (halides, carbonyls and RuO₄), for each molecule of precursor, the mean absolute error was 1.57 eV (47% of the mean size) in rev-vdW-DF2, 1.59 (47%) in r²SCAN+rVV10, 1.94 (57%) in optB88-vdW and 1.76 (52%) in RPBE. Every one was too far uphill in every method, so the methods' spread doesn't show this error. VASP repeated three of them in all but RPBE, and was a further 0.05 to 0.36 eV uphill (2% to 13% of the error). In rev-vdW-DF2, 93 differences between them of over 0.3 eV (5.1 on average) were 15% off, and 95% had the right sign. So rev-vdW-DF2 missed our pass mark (0.5 eV and 15%). For 3 that burn two precursors' ligands, the mean absolute error was 5.53 eV (8.9% of the mean size) in rev-vdW-DF2, 4.46 (7.1%) in r²SCAN+rVV10, 5.67 (9.1%) in optB88-vdW and 4.88 (7.8%) in RPBE. So rev-vdW-DF2 missed our pass mark (the same).", "Against 15 barriers of small molecules on Ru, Rh, Ir and NiAl, derived from measurements (three are those of functionals that match molecular beams, one of them RPBE), the mean absolute error was 0.41 eV (46% of the mean size) in rev-vdW-DF2, 0.50 (55%) in r²SCAN+rVV10, 0.35 (39%) in optB88-vdW and 0.16 (18%) in RPBE. On average rev-vdW-DF2 put the 7 from the gas 0.56 eV (77%) too low, the 5 splittings on the surface 0.29 eV (31%) too low and the 3 recombinations 0.28 eV (22%) too high. In rev-vdW-DF2, 29 differences between them of over 0.2 eV (0.87 on average) were 58% off, and 86% had the right sign. So rev-vdW-DF2 missed our pass mark (0.2 eV and 25%, with differences under 50% off and 85% right in sign). RPBE met it. Trends between faces are barely tested. No measured case had a halogen, a precursor or a large ligand, or was on Mo or a silicide.", "Against 9 binding energies of H, O and small molecules on Ru, Rh and Ir, derived from measurements, the mean absolute error was 0.33 eV (29% of the mean size) in rev-vdW-DF2, 0.49 (43%) in r²SCAN+rVV10, 0.33 (29%) in optB88-vdW and 0.29 (25%) in RPBE. In rev-vdW-DF2, all of them were too strong. RPBE's error is mostly that of NH₃ and two alkanes, which it binds too weakly or not at all. In rev-vdW-DF2, 7 differences between them of over 0.2 eV (0.61 on average) were 25% off, and 100% had the right sign. So rev-vdW-DF2 missed our pass mark (0.2 eV and 25%, with differences under 50% off and 85% right in sign). Trends between faces are barely tested. No measured case had a halogen, a precursor or a large ligand, or was on Mo or a compound."], "this_network": {"fragments": 47, "steps": {"with a saddle": 48, "with no saddle on their lowest proposed path": 8, "with an estimated top": 7, "dropped, since a fragment of theirs falls apart by itself": 10}, "layers": 11}, "how_steps_are_given": "Each functional's list is the reaction energy and the barrier (electronic, in eV), and log10 of the rate constant per second at 200, 300 and 400 °C. All are for the bare face, and count from reactants that lie apart, so crowding changes them. A rate is the constant times each reactant's coverage, and a landing's is for one site at its dose's pressure. The bonds and the prefactor are rev-vdW-DF2's, and the prefactor goes with the electronic barrier at 300 °C. The lists of fastest steps rank only scissions, chosen transfers and desorption, and not additions or most other reverse steps, which may be faster.", "cycle": {"simulation": "rev-vdW-DF2's at 400 °C", "outcome": "no growth of ScSi", "route": "A closed route for one unit of film, which doesn't run at any useful rate. It's pieced together from the commonest steps in any of that simulation's cycles, with a preference for taking up a co-reactant and for ordinary by-products.", "net": {"reaction": "1/2 [ScBr3]2(g) + 5/2 SiH3CH3(g) → ScSi(s) + 3/2 SiBr2(g) + 5/2 H2(g) + 5/2 CH4(g)", "electronic energy, and free energy at 200, 300 and 400 °C with each gas at 1 bar, in eV": {"rev-vdW-DF2": [2.46, 0.52, 0.13, -0.26], "r²SCAN+rVV10": [3.14, 1.2, 0.81, 0.42], "optB88-vdW": [2.74, 0.8, 0.41, 0.02], "RPBE": [2.57, 0.63, 0.24, -0.15]}, "agreement": "The functionals agree on the sign at 300 °C, where they differ by up to 0.68 eV, or 171% of its mean size.", "by_other_methods": {"about": "Enthalpy at 298 K, partly from measurement. The gases and the solid's free atoms are in each method, in Gaussians, with rev-vdW-DF2's vibrations. The atoms condense by their elements' measured enthalpies of sublimation (CRC Handbook, 2000), and a compound forms from its elements in rev-vdW-DF2. It has no spin–orbit coupling, whose lowering of a heavy atom would put deposition further downhill. No rate or simulation uses it. Against the tabulated enthalpies of 12 reductions of gaseous halides and oxides by H₂, the mean absolute error was 0.46 eV (20% of the mean size) in ωB97M-V, 0.55 (23%) in ωB97M(2) and 0.35 (15%) in CCSD(T). So ωB97M-V missed our pass mark (0.5 eV and 15%). On the 26 reactions by which the slabs' methods were checked, the mean absolute error was 0.72 eV (21% of the mean size) in ωB97M-V, 0.85 (25%) in ωB97M(2) and 0.32 (9.4%) in CCSD(T). On the 3 that burn ligands, the mean absolute error was 1.68 eV (2.7% of the mean size) in ωB97M-V, 1.68 (2.7%) in ωB97M(2) and 0.32 (2.1%) in CCSD(T) (on the 1 that gave a value). No scored case had Rh or Ir.", "enthalpy_at_25_°C_eV": {"CCSD(T)": 2.94, "ωB97M-V": 2.59, "ωB97M(2)": 2.82}}}, "doses": [{"dose": "ScBr3", "sum": "1/2 [ScBr3]2(g) + 5/2 Si* → ScSi(s) + 3/2 SiBr2(g)", "steps": [{"step": "[ScBr3]2(g) → 2 ScBr3*", "times": "1/2", "rev-vdW-DF2": [-6.17, 0.0, 3.5, 3.5, 3.3], "r²SCAN+rVV10": [-6.48, 0.0, 3.5, 3.5, 3.4], "optB88-vdW": [-6.36, 0.0, 3.5, 3.5, 3.4], "RPBE": [-4.2, 0.0, 3.5, 2.8, 1.2]}, {"step": "ScBr3* → ScBr2* + Br*", "rev-vdW-DF2": [0.56, 0.7, 5.4, 6.7, 7.6], "r²SCAN+rVV10": [0.43, 0.64, 6.0, 7.2, 8.0], "optB88-vdW": [0.53, 0.66, 5.8, 7.0, 7.9], "RPBE": [0.36, 0.61, 6.4, 7.5, 8.3], "bonds_at_the_saddle": "Sc–Br 3.67 Å", "log10_prefactor": 12.8}, {"step": "ScBr2* → ScBr* + Br*", "rev-vdW-DF2": [0.72, 1.13, 0.5, 2.6, 4.1], "r²SCAN+rVV10": [0.77, 1.23, -0.5, 1.7, 3.4], "optB88-vdW": [0.72, 1.13, 0.5, 2.6, 4.1], "RPBE": [0.68, 1.15, 0.3, 2.4, 4.0], "bonds_at_the_saddle": "Sc–Br 4.26 Å", "log10_prefactor": 12.6}, {"step": "ScBr* → Sc* + Br*", "rev-vdW-DF2": [0.48, 0.59, 6.4, 7.4, 8.2], "r²SCAN+rVV10": [0.64, 0.69, 5.2, 6.5, 7.4], "optB88-vdW": [0.48, 0.58, 6.4, 7.5, 8.2], "RPBE": [0.49, 0.61, 6.1, 7.2, 8.0], "bonds_at_the_saddle": "Sc–Br 3.69 Å", "log10_prefactor": 12.6}, {"step": "Br* + Si* → SiBr*, with no saddle by assumption", "times": "3/2", "note": "Many starts of SiBr* fell apart as they relaxed on the learned potential PET-MAD, so the simulation lets it split and rejoin with no saddle, beside any path that has one. DFT didn't test that.", "reaction_energy_eV": {"rev-vdW-DF2": 1.07, "r²SCAN+rVV10": 1.29, "optB88-vdW": 1.1, "RPBE": 1.26}}, {"step": "SiBr* + Br* → SiBr2*", "times": "3/2", "note": "Its lowest proposed path had no saddle. Any further barrier is the height of a pose on that path over the lowest one.", "rev-vdW-DF2": [1.28, 1.28, -0.6, 1.9, 3.7], "r²SCAN+rVV10": [1.47, 1.47, -2.6, 0.3, 2.2], "optB88-vdW": [1.33, 1.33, -1.1, 1.5, 3.3], "RPBE": [1.34, 1.34, -1.2, 1.4, 3.2], "log10_prefactor": 13.2}, {"step": "SiBr2* → SiBr2(g)", "times": "3/2", "rev-vdW-DF2": [3.42, 3.42, -19.0, -12.8, -8.5], "r²SCAN+rVV10": [3.65, 3.65, -21.4, -14.8, -10.2], "optB88-vdW": [3.47, 3.47, -19.6, -13.3, -8.9], "RPBE": [2.56, 2.56, -9.8, -5.3, -2.1], "log10_prefactor": 17.2}, {"step": "Sc* → Sc(s)", "reaction_energy_eV": {"rev-vdW-DF2": -1.38, "r²SCAN+rVV10": -1.45, "optB88-vdW": -1.35, "RPBE": -1.39}}, {"step": "Sc(s) + Si* → ScSi(s)", "reaction_energy_eV": {"rev-vdW-DF2": -1.31, "r²SCAN+rVV10": -1.31, "optB88-vdW": -1.24, "RPBE": -1.1}}]}, {"dose": "SiH3CH3", "sum": "5/2 SiH3CH3(g) → 5/2 H2(g) + 5/2 CH4(g) + 5/2 Si*", "steps": [{"step": "SiH3CH3(g) → SiH3CH3*", "times": "5/2", "rev-vdW-DF2": [-1.1, 0.0, 5.1, 5.0, 5.0], "r²SCAN+rVV10": [-1.18, 0.0, 5.1, 5.0, 5.0], "optB88-vdW": [-1.13, 0.0, 5.1, 5.0, 5.0], "RPBE": [-0.48, 0.0, 5.1, 5.0, 5.0]}, {"step": "SiH3CH3* → SiH2CH3* + H*", "times": "5/2", "rev-vdW-DF2": [-0.19, 0.18, 11.5, 11.8, 11.9], "r²SCAN+rVV10": [-0.18, 0.23, 11.0, 11.3, 11.6], "optB88-vdW": [-0.23, 0.2, 11.4, 11.6, 11.8], "RPBE": [-0.3, 0.23, 11.1, 11.4, 11.6], "bonds_at_the_saddle": "Si–H 2.10 Å", "log10_prefactor": 13.4}, {"step": "SiH2CH3* → SiHCH3* + H*", "times": "5/2", "rev-vdW-DF2": [-0.1, 0.29, 10.2, 10.7, 10.9], "r²SCAN+rVV10": [-0.11, 0.33, 9.8, 10.3, 10.6], "optB88-vdW": [-0.06, 0.37, 9.4, 10.0, 10.3], "RPBE": [0.11, 0.43, 8.8, 9.4, 9.9], "bonds_at_the_saddle": "Si–H 2.17 Å", "log10_prefactor": 13.2}, {"step": "SiHCH3* → SiCH3* + H*", "times": "5/2", "rev-vdW-DF2": [-0.17, 0.44, 8.7, 9.4, 9.9], "r²SCAN+rVV10": [-0.21, 0.49, 8.2, 9.0, 9.6], "optB88-vdW": [-0.18, 0.47, 8.4, 9.2, 9.7], "RPBE": [-0.14, 0.54, 7.6, 8.5, 9.2], "bonds_at_the_saddle": "Si–H 2.40 Å", "log10_prefactor": 13.3}, {"step": "SiCH3* → CH3* + Si*", "times": "5/2", "rev-vdW-DF2": [-0.33, 0.58, 8.2, 9.3, 10.0], "r²SCAN+rVV10": [-0.42, 0.6, 8.0, 9.1, 9.8], "optB88-vdW": [-0.38, 0.53, 8.7, 9.6, 10.3], "RPBE": [-0.45, 0.48, 9.3, 10.1, 10.7], "bonds_at_the_saddle": "C–Si 2.83 Å", "log10_prefactor": 14.3}, {"step": "CH3* + H* → CH4*", "times": "5/2", "rev-vdW-DF2": [-0.01, 1.19, 1.1, 3.4, 4.9], "r²SCAN+rVV10": [0.01, 1.29, 0.1, 2.5, 4.2], "optB88-vdW": [0.05, 1.26, 0.4, 2.7, 4.4], "RPBE": [-0.13, 1.19, 1.1, 3.3, 4.9], "bonds_at_the_saddle": "C–H 1.70 Å", "log10_prefactor": 13.8}, {"step": "CH4* → CH4(g)", "times": "5/2", "rev-vdW-DF2": [0.26, 0.26, 11.2, 11.5, 11.6], "r²SCAN+rVV10": [0.29, 0.29, 10.8, 11.1, 11.4], "optB88-vdW": [0.29, 0.29, 10.8, 11.2, 11.4], "RPBE": [-0.05, 0.0, 13.0, 13.1, 13.1], "log10_prefactor": 13.7}, {"step": "2 H* → H2*", "times": "5/2", "rev-vdW-DF2": [0.55, 1.13, 2.1, 4.2, 5.7], "r²SCAN+rVV10": [0.62, 1.21, 1.3, 3.5, 5.1], "optB88-vdW": [0.6, 1.19, 1.5, 3.7, 5.2], "RPBE": [0.55, 1.19, 1.5, 3.7, 5.2], "bonds_at_the_saddle": "H–H 1.36 Å", "log10_prefactor": 14.1}, {"step": "H2* → H2(g)", "times": "5/2", "rev-vdW-DF2": [0.22, 0.22, 11.9, 12.1, 12.3], "r²SCAN+rVV10": [0.24, 0.24, 11.7, 11.9, 12.1], "optB88-vdW": [0.22, 0.22, 11.8, 12.1, 12.2], "RPBE": [0.05, 0.05, 13.0, 13.1, 13.1], "log10_prefactor": 14.0}]}]}, "competing_reactions": {"fastest_steps_of_each_reactant_and_ligand": {"ScBr3*": [{"step": "ScBr3* → ScBr2* + Br*", "values": "as above"}, {"step": "ScBr3* + Si* → ScBr2* + SiBr*", "rev-vdW-DF2": [1.63, 1.71, -5.4, -2.2, 0.0], "r²SCAN+rVV10": [1.72, 1.89, -7.3, -3.8, -1.3], "optB88-vdW": [1.63, 1.71, -5.4, -2.2, 0.1], "RPBE": [1.62, 1.84, -6.8, -3.3, -0.9], "bonds_at_the_saddle": "Sc–Br 3.93 Å, Br–Si 2.83 Å", "log10_prefactor": 12.9}, {"step": "ScBr3* + SiH3* → ScBr2* + SiH3Br*", "note": "Its lowest proposed path only rose, with no saddle, so the barrier is a lower bound for that path.", "rev-vdW-DF2": [1.76, 2.0, -9.4, -5.7, -3.1], "r²SCAN+rVV10": [1.75, 2.05, -9.9, -6.1, -3.4], "optB88-vdW": [1.82, 2.04, -9.8, -6.0, -3.4], "RPBE": [1.76, 2.14, -10.8, -6.8, -4.1], "log10_prefactor": 11.9}, {"step": "ScBr3* → ScBr3(g)", "rev-vdW-DF2": [4.05, 4.05, -24.6, -17.3, -12.2], "r²SCAN+rVV10": [4.27, 4.27, -27.0, -19.2, -13.8], "optB88-vdW": [4.17, 4.17, -25.9, -18.4, -13.1], "RPBE": [2.83, 2.83, -11.7, -6.6, -3.1], "log10_prefactor": 18.3}], "SiH3CH3*": [{"step": "SiH3CH3* → SiH2CH3* + H*", "values": "as above"}, {"step": "SiH3CH3* → SiH3* + CH3*", "rev-vdW-DF2": [0.02, 0.59, 7.2, 8.3, 9.0], "r²SCAN+rVV10": [0.03, 0.64, 6.8, 7.9, 8.7], "optB88-vdW": [-0.04, 0.54, 7.8, 8.7, 9.4], "RPBE": [-0.01, 0.61, 7.1, 8.1, 8.9], "bonds_at_the_saddle": "C–Si 2.75 Å", "log10_prefactor": 13.5}, {"step": "SiH3CH3* → SiH3CH3(g)", "rev-vdW-DF2": [1.1, 1.1, 4.4, 6.4, 7.7], "r²SCAN+rVV10": [1.18, 1.18, 3.6, 5.7, 7.2], "optB88-vdW": [1.13, 1.13, 4.1, 6.1, 7.5], "RPBE": [0.48, 0.48, 11.0, 11.9, 12.4], "log10_prefactor": 16.0}]}, "the_precursor_alone": {"about": "One dose and purge of the precursor on the clean face at 400 °C, in rev-vdW-DF2's simulation.", "gases_given_off_less_taken_up_per_nm2": {"[ScBr3]2(g)": -1.1, "ScBr3(g)": -0.3}, "left_on_each_nm2": {"ScBr3*": 2.6}, "one_of_its_routes": "[ScBr3]2(g) → 2 ScBr3*", "steps": [{"step": "[ScBr3]2(g) → 2 ScBr3*", "values": "as above"}]}, "by_thermodynamics": {"about": "Each reactant's most favourable overall reaction by itself or with the film, whatever its rate, among the calculated solids and this network's gases, by rev-vdW-DF2's free energy at 300 °C.", "ScBr3": {"reaction": "[ScBr3]2(g) → 2 ScBr3(s)", "electronic energy, and free energy at 200, 300 and 400 °C with each gas at 1 bar, in eV": {"rev-vdW-DF2": [-2.66, -1.45, -1.22, -0.98], "r²SCAN+rVV10": [-3.05, -1.84, -1.6, -1.37], "optB88-vdW": [-3.05, -1.84, -1.6, -1.37], "RPBE": [-0.47, 0.73, 0.97, 1.2]}, "agreement": "The functionals disagree on the sign at 300 °C, where they differ by up to 2.57 eV, or 191% of its mean size."}, "SiH3CH3": {"reaction": "SiH3CH3(g) → SiC(s) + 3 H2(g)", "electronic energy, and free energy at 200, 300 and 400 °C with each gas at 1 bar, in eV": {"rev-vdW-DF2": [-0.01, -1.2, -1.38, -1.57], "r²SCAN+rVV10": [0.08, -1.11, -1.29, -1.48], "optB88-vdW": [0.03, -1.17, -1.35, -1.53], "RPBE": [0.6, -0.59, -0.77, -0.96]}, "agreement": "The functionals agree on the sign at 300 °C, where they differ by up to 0.61 eV, or 51% of its mean size."}}, "decomposition_in_the_gas": {"method": "Single points in Gaussian bases in our DFT code, on PBE0-D3(BJ) structures, for the single steps that a search with the learned potential OrbMol-v2 found likeliest. Saddles have transition-state theory's rates, and bonds that break without one a ceiling, from rejoining at every collision. The rates are for 10 Pa of the vapour in 100 Pa of N2, and are forward ones alone, so less is lost where the products rejoin. Surfaces, chains and routes of several steps aren't counted, and can be far faster. Against 5 measured rates of silanes' and aluminium alkyls' eliminations at high pressure, the rates were off by a mean factor of 18.1 in ωB97M-V, 19.8 in PBE0-D3(BJ) and 86.0 in r²SCAN-D4. As free-energy barriers, in ωB97M-V, 8 differences between them of over 0.2 eV (0.68 on average) were 29% off, and 100% had the right sign. So ωB97M-V missed our pass mark (tenfold, with differences under 50% off and 85% right in sign). No transition metal's rate was checked, nor the slowing at low pressure. These rates aren't in the simulation.", "ScBr3": {"fastest_at_400_°C": "ScBr3 → ScBr2 + Br", "doubts": ["Some of these results are doubtful; see the notes after them."], "log10 of the calculated channels' forward rate per second at 200, 300 and 400 °C": {"ωB97M-V": [-34.6, -25.2, -18.7], "PBE0-D3(BJ)": [-36.3, -26.6, -19.9], "r²SCAN-D4": [-37.4, -27.5, -20.7], "ωB97M(2)": [-37.2, -27.4, -20.6], "CCSD(T)": [-40.9, -30.4, -23.1]}, "notes_on_the_results": {"doubts": ["These are the rates of the route through single ScBr3 alone, and neither the vapour's rate nor a ceiling on it: at 300 °C it's mostly oligomers, which may decompose far faster by themselves.", "The splitting of Sc2Br6 isn't counted as decomposition. In ωB97M-V, under 0.1% of the formula units in 10 Pa are single ScBr3 at 100 °C, and 17.3% at 400 °C. The total lacks their reactions with each other, and the oligomers' own channels."]}}, "SiH3CH3": {"fastest_at_400_°C": "SiH3CH3 → SiHCH3 + H2", "doubts": ["This molecule is one of the check's. At 915 °C and high pressure, ωB97M-V's rate for single molecules is 1.8 times too slow."], "log10 of the calculated channels' forward rate per second at 200, 300 and 400 °C": {"ωB97M-V": [-14.1, -9.2, -5.7], "PBE0-D3(BJ)": [-12.9, -8.2, -4.9], "r²SCAN-D4": [-12.6, -7.9, -4.7], "ωB97M(2)": [-15.1, -10.0, -6.4], "CCSD(T)": [-14.6, -9.5, -6.0]}}}}, "simulated_growth": {"about": "Simulated every 25 °C. Growth is the metal's atoms a nm² in the last cycle, and counts from 0.15. It's unlimited, as in chemical vapour deposition, if it's over 30 or if a dose of the precursor by itself still deposits over a quarter as much after 200 to 1,900 s of it, on the shared steps, which lack any traps or routes that this cycle's add. That deposit may then still be changing, by tenfold or more. What one reactant deposits otherwise is named at about that share, and etching is a net loss of the metal. Such rates assume an endless supply of gas. Self-limited growth needn't be saturated, since the cycle may clear the residues that stop a reactant by itself. A window is where growth is self-limited, the metal's share of the deposit is within 9 at.% of the film's, the precursor doesn't go on depositing with its residues, and no foreign solid is named. One is named only if it's favoured at the end of every dose (in unlimited growth, of the precursor's), among the elements and the incomplete set of compounds, nearly all binary, that were calculated. The face also has to hold over one atom a nm² of each of its foreign elements, even if only in whole ligands, so a solid may be favoured within a window too. Of several, the one that gains most for each of its atoms is named, though another may be more stable. All four functionals put every checked deposition from a halide, a carbonyl or RuO4 too far uphill, by about half of its enthalpy's mean size, so a lack of growth, or etching, may be false even where they agree.", "doubt": "In rev-vdW-DF2 ScBr3's dose is over 10,000 times its vapour pressure at 50 to 325 °C, so it would probably just condense there. The model doesn't let it, so any growth there may be false.", "rev-vdW-DF2": {"outcomes": {"50 °C": "no growth of ScSi, with solid C favoured", "75 to 475 °C": "no growth of ScSi", "500 to 650 °C": "no growth of ScSi, with solid SiC favoured"}, "°C": [100, 150, 200, 250, 300, 350, 400], "Sc in a cycle": [0, 0, 0, 0, 0, 0, 0], "Si in a cycle": [0, 0, 0, 0, 0, 0, 0], "Sc from the precursor alone": [0, 0, 0, 0, 0, 0, 0], "still_changing_in_the_last_cycle": "525 to 650 °C", "at_400_°C_where_the_cycles_give_no_growth": {"left_on_each_nm2": {"Si*": 18, "ScBr3*": 2.4, "Br*": 0.24, "C2*": 0.17}, "most_limiting_step": "ScBr* → Sc* + Br*, in the dose and purge of SiH3CH3. Its barrier on the bare face is 0.59 eV. Made ten times faster both ways, it raises the growth a few cycles later from 0.00024 to 0.0016, the most of 15 tried that pile up no residue. Over the last 20 of 200 more cycles the mean growth is 0.00026 with that haste, and 0.00012 without. It makes a bare adatom, which real growth may not need."}}, "r²SCAN+rVV10": {"outcomes": {"50 to 75 °C": "no growth of ScSi, with solid SiC favoured", "100 to 650 °C": "no growth of ScSi"}, "°C": [100, 150, 200, 250, 300, 350, 400], "Sc in a cycle": [0, 0, 0, 0, 0, 0, 0], "Si in a cycle": [0, 0, 0, 0, 0, 0, 0], "Sc from the precursor alone": [0, 0, 0, 0, 0, 0, 0], "at_400_°C_where_the_cycles_give_no_growth": {"left_on_each_nm2": {"Si*": 17, "ScBr3*": 2.6, "Br*": 0.061}, "most_limiting_step": "ScBr* → Sc* + Br*, in the dose and purge of SiH3CH3. Its barrier on the bare face is 0.69 eV. Made ten times faster both ways, it raises the growth a few cycles later from 6.1e-05 to 0.00043, the most of 14 tried that pile up no residue. Over the last 20 of 200 more cycles the mean growth is 8.3e-05 with that haste, and 3.1e-05 without. It makes a bare adatom, which real growth may not need."}}, "optB88-vdW": {"outcomes": {"50 to 75 °C": "no growth of ScSi, with solid C favoured", "100 to 500 °C": "no growth of ScSi", "525 to 650 °C": "no growth of ScSi, with solid SiC favoured"}, "°C": [100, 150, 200, 250, 300, 350, 400], "Sc in a cycle": [0, 0, 0, 0, 0, 0, 0], "Si in a cycle": [0, 0, 0, 0, 0, 0, 0], "Sc from the precursor alone": [0, 0, 0, 0, 0, 0, 0], "still_changing_in_the_last_cycle": "550 to 650 °C", "at_400_°C_where_the_cycles_give_no_growth": {"left_on_each_nm2": {"Si*": 17, "ScBr3*": 2.5, "Br*": 0.19, "C2*": 0.09}, "most_limiting_step": "ScBr* → Sc* + Br*, in the dose and purge of SiH3CH3. Its barrier on the bare face is 0.58 eV. Made ten times faster both ways, it raises the growth a few cycles later from 0.00019 to 0.0013, the most of 15 tried that pile up no residue. Over the last 20 of 200 more cycles the mean growth is 0.00026 with that haste, and 9.5e-05 without. It makes a bare adatom, which real growth may not need."}}, "RPBE": {"outcomes": {"50 °C": "no growth of ScSi", "75 to 100 °C": "no growth of ScSi, with solid C favoured", "125 to 650 °C": "no growth of ScSi"}, "°C": [100, 150, 200, 250, 300, 350, 400], "Sc in a cycle": [0, 0, 0, 0, 0, 0, 0], "Si in a cycle": [0, 0, 0, 0, 0, 0, 0], "Sc from the precursor alone": [0, 0, 0, 0, 0.012, 0.026, 0.015], "at_400_°C_where_the_cycles_give_no_growth": {"left_on_each_nm2": {"Si*": 16, "Br*": 3.4}, "most_limiting_step": "SiBr* + Br* → SiBr2*, in the dose and purge of ScBr3. Its barrier on the bare face is 1.34 eV. Made ten times faster both ways, it raises the growth a few cycles later from 0.00013 to 0.00051, the most of 2 tried that pile up no residue. Over the last 20 of 200 more cycles the mean growth is 0.00077 with that haste, and 6.5e-05 without."}}, "rev-vdW-DF2, if every adsorbate crowds every other": {"50 to 650 °C": "no growth of ScSi"}, "rev-vdW-DF2, if a metal atom can join or leave the film with one halogen, as at a kink": {"50 °C": "no growth of ScSi, with solid C favoured", "75 to 425 °C": "no growth of ScSi", "450 °C": "no growth of ScSi, with solid SiC favoured", "475 to 625 °C": "self-limited growth, with solid SiC favoured", "650 °C": "self-limited growth, with solid C favoured"}}, "one_simulated_cycle": {"about": "Cycle 100 of rev-vdW-DF2's simulation at 400 °C, on each nm². Only the largest amounts are given.", "doses": [{"dose": "ScBr3", "gases_given_off_less_taken_up": {"ScBr3(g)": 0.17, "[ScBr3]2(g)": -0.094}, "left_after_its_purge": {"Si*": 18, "ScBr3*": 2.4, "Br*": 0.24, "C2*": 0.17}, "change_in_solids": {}}, {"dose": "SiH3CH3", "gases_given_off_less_taken_up": {"ScBr3(g)": 0.013}, "left_after_its_purge": {"Si*": 18, "ScBr3*": 2.4, "Br*": 0.24, "C2*": 0.17}, "change_in_solids": {}}]}, "simulated_window_up_to_400_°C": {"rev-vdW-DF2": "none", "r²SCAN+rVV10": "none", "optB88-vdW": "none", "RPBE": "none", "agreement": "No functional has one.", "rev-vdW-DF2, if every adsorbate crowds every other": "none", "rev-vdW-DF2, if a metal atom can join or leave the film with one halogen, as at a kink": "none"}}